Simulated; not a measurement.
{"material": "amorphous SiO₂/largely crystalline HfO₂ with an oxide layer of 50% Sc and 50% Y", "family": "dipole layers between amorphous silica and largely crystalline hafnia", "design": {"dopant": "Y", "codopant": "Sc", "share": 50}, "added_cations_1e14_per_cm2": {"Sc": 3.63, "Y": 3.63}, "method": "Learned potentials made this structure. NEP89 quenched the two films, and PET-MAD relaxed them, and then, with every mass set to 25 u, melted the middle of the stack at 5000 K, held it at 3200 K for 4.5 ps, cooled it to 1400 K in 9 ps and then to 100 K, and relaxed it. r²SCAN at 500 eV (PAW, Γ point, dipole correction) then relaxed it for up to 12 steps, towards 0.12 eV/Å. Atoms tagged 0 stayed where the potentials put them, and those tagged 2 moved as one body. The undoped stacks' and crystalline oxides' values were calculated beforehand in the DFT code, with the same PAW files. A threshold shift is the vacuum step of a blank, which is the same stack with a layer of HfO₂, less this stack's.", "check_against_measurements": "This method missed its check: for six elements, differences between mean shifts were 0.32 V off, where 0.25 was allowed and predicting no change gives 0.44. That supports a large change's direction, and not its size. The other quantities are unchecked. Measured with Sc alone, in other stacks: −0.05 V for a whole film of its oxide, with fixed charge taken out (Adachi et al., ECS Transactions 11(4), 157, 2007). Measured with Y alone, in other stacks: −0.14 V for 0.1 nm of its oxide, and −0.22 V for 0.7 nm (Zheng et al., IEEE Transactions on Electron Devices, 2022).", "limits": "There is no silicon channel, gate metal or fixed charge, and the layer was put at the interface by hand. The potentials have no explicit long-range electrostatics. PET-MAD's energies favour large dipoles more than r²SCAN's do, so it probably exaggerates differences between layers. The slab's free faces can set its gap. The melt's height is fixed by an assumed volume for each oxide, which the added thickness mostly repeats.", "note": "This is one small glass. Its step scatters from glass to glass by 0.6 to 1.2 V, depending on the layer, so only the mean of many is a prediction. A state's shares are as the DFT code divides it among the atoms, and another division would give other shares.", "zero_of_the_shifts": "The blank only adds HfO₂ to HfO₂, which should shift nothing, yet its vacuum step lies 0.26 ± 0.05 V from that of the stack with no layer, for an unknown cause. So the zero of these shifts is unsure by about that much, and those from the blank were mostly more negative than the measured ones.", "threshold_shift_of_all_cells_V": {"mean": -0.287, "standard_error": 0.081, "cells": 128, "mean_from_the_stack_with_no_layer": -0.023}, "r2SCAN": {"vacuum_step_hafnia_less_silica_eV": 0.615, "slab_gap_eV": 3.464, "highest_filled_state_shares": {"O": 0.96, "Si": 0.0, "Hf": 0.04, "Y": 0.0, "Sc": 0.0}, "lowest_empty_state_shares": {"O": 0.7, "Si": 0.27, "Hf": 0.01, "Y": 0.01, "Sc": 0.01}, "threshold_shift_V": -2.317, "largest_force_left_eV_per_angstrom": 0.111, "dopants": {"Sc": {"effective_coordination_number": 4.66, "oxygen_bond_angstrom": 2.05, "share_of_its_oxygens_on_Si": 0.27, "share_of_its_oxygens_on_Hf": 0.87}, "Y": {"effective_coordination_number": 5.53, "oxygen_bond_angstrom": 2.296, "share_of_its_oxygens_on_Si": 0.28, "share_of_its_oxygens_on_Hf": 0.88}}, "Si_O_Si_bridges": 42, "oxygens_on_one_Si": 12, "O_O_bonds": 0}, "structure_from_the_learned_potentials": {"cell_angstrom": [10.5, 10.5, 29.0], "elements": "O O O O O Si Si Si Si O Si Si O O O O O O O O Si Si O O Si Si O O O O Si O O Si Si O O Si O O Si Si Si Si O Si O O O O O O Si Si O O O Si O O O O O Si O O O O O Si O O Hf O Hf Hf Hf Hf O O O O O O O O O O O Hf O O O O O O O O O O O O O O Hf Hf Hf O O O O O Hf Hf Hf O O O O O Hf Hf Hf Hf Hf Hf O Hf O Hf Hf O O O O O Hf Hf O O Hf O O O O Y O O Sc O O O Sc Sc Y O O Y Sc O O O O Y", "tags": "01101001111001001110010101100011110000111111101110000111000000000011100122111121112121122122212112121221121221212121121212212222112211112122211211111111111111111111", "positions_angstrom": [[1.5, 6.109, 8.687], [1.176, 3.739, 11.185], [9.676, 9.756, 12.439], [9.453, 1.032, 5.36], [7.663, 8.948, 17.433], [4.208, 8.184, 6.365], [9.647, 2.476, 6.155], [4.336, 7.267, 15.459], [10.02, 9.732, 14.064], [3.188, 9.422, 10.34], [8.126, 4.73, 9.578], [3.072, 6.487, 8.554], [7.533, 4.379, 8.056], [7.62, 5.821, 14.497], [8.498, 3.562, 5.742], [2.8, 2.696, 7.679], [2.38, 1.747, 9.994], [9.637, 3.839, 13.053], [5.083, 5.895, 15.011], [9.347, 2.106, 7.718], [7.524, 4.675, 6.47], [10.131, 3.333, 11.589], [7.769, 8.031, 7.799], [2.857, 2.158, 12.522], [6.704, 9.218, 7.829], [0.095, 6.817, 9.034], [6.005, 2.578, 11.562], [3.265, 4.152, 5.595], [8.193, 6.123, 6.086], [9.105, 8.671, 5.559], [2.616, 2.922, 11.108], [5.55, 4.948, 12.712], [9.056, 0.338, 9.894], [6.044, 1.113, 12.21], [9.963, 10.041, 5.872], [0.976, 9.902, 5.352], [5.645, 8.907, 6.644], [2.952, 1.328, 8.544], [5.211, 0.026, 11.316], [10.124, 1.707, 11.795], [6.252, 5.032, 14.227], [2.293, 8.039, 10.691], [9.13, 0.476, 11.509], [5.525, 4.116, 11.33], [9.258, 5.98, 9.583], [2.338, 2.895, 6.123], [7.676, 0.845, 12.24], [3.326, 6.892, 10.116], [3.839, 8.168, 14.18], [3.351, 7.867, 7.718], [0.69, 3.065, 5.99], [9.98, 10.101, 7.494], [4.397, 5.188, 6.233], [4.656, 10.024, 9.86], [5.803, 9.096, 9.211], [6.673, 4.824, 10.372], [5.934, 4.643, 6.03], [2.359, 10.478, 5.967], [3.961, 5.355, 7.802], [3.424, 9.337, 5.545], [2.252, 0.192, 7.599], [2.692, 1.472, 5.373], [4.458, 0.77, 8.808], [8.807, 7.499, 6.692], [10.143, 7.243, 7.555], [4.354, 6.725, 5.618], [0.754, 7.969, 10.039], [9.03, 3.62, 10.394], [3.937, 3.91, 10.827], [9.003, 0.622, 8.275], [7.481, 0.161, 7.846], [8.932, 8.993, 15.007], [4.047, 5.073, 23.219], [5.197, 3.322, 23.644], [7.877, 8.636, 19.477], [5.756, 1.602, 18.994], [8.121, 3.67, 17.391], [1.74, 7.162, 14.181], [10.447, 3.331, 23.648], [1.308, 7.013, 19.588], [4.401, 7.445, 19.183], [0.123, 10.104, 17.109], [2.755, 3.329, 23.595], [6.598, 3.208, 19.931], [5.517, 5.073, 21.83], [1.156, 2.978, 20.027], [9.535, 7.446, 18.578], [5.516, 8.574, 21.827], [10.443, 10.33, 23.643], [5.456, 1.732, 15.675], [8.002, 10.329, 23.593], [8.044, 8.578, 21.636], [5.518, 1.576, 21.825], [7.373, 1.002, 15.338], [2.752, 10.326, 23.59], [8.496, 1.53, 17.917], [1.959, 1.755, 17.615], [2.796, 1.581, 21.635], [3.033, 0.68, 15.089], [2.794, 8.58, 21.631], [4.142, 0.281, 19.51], [5.194, 10.325, 23.64], [5.192, 6.823, 23.643], [9.262, 3.871, 19.064], [2.836, 6.702, 18.165], [1.382, 10.331, 22.117], [2.553, 1.582, 19.563], [8.045, 5.077, 21.638], [10.443, 6.827, 23.644], [6.649, 10.266, 19.81], [8.0, 6.832, 23.593], [1.602, 5.013, 17.918], [6.636, 3.325, 22.118], [1.292, 0.968, 15.934], [1.386, 3.332, 22.119], [9.717, 5.303, 16.878], [4.061, 2.818, 18.976], [8.047, 1.58, 21.637], [1.346, 10.48, 19.97], [8.004, 3.329, 23.595], [8.586, 10.48, 16.596], [4.045, 8.574, 23.216], [9.295, 8.578, 23.221], [10.376, 5.514, 18.762], [6.632, 6.825, 22.119], [9.298, 5.077, 23.222], [2.751, 6.83, 23.586], [4.05, 1.575, 23.219], [5.258, 0.434, 17.206], [4.464, 9.225, 18.264], [6.633, 10.326, 22.118], [0.266, 8.58, 21.831], [2.518, 8.832, 17.925], [10.451, 6.717, 14.815], [9.954, 0.781, 14.713], [6.243, 2.771, 17.285], [9.299, 1.58, 23.222], [0.564, 8.984, 18.853], [0.268, 1.584, 21.832], [2.796, 5.075, 21.633], [1.38, 6.829, 22.115], [9.432, 9.937, 19.588], [1.209, 2.932, 15.284], [0.266, 5.079, 21.829], [9.059, 3.262, 15.665], [5.795, 5.284, 19.208], [2.116, 8.021, 12.276], [1.096, 9.347, 14.298], [10.428, 4.654, 14.899], [4.15, 5.244, 17.821], [7.202, 5.434, 17.546], [6.517, 3.412, 14.53], [8.358, 2.352, 14.176], [3.067, 3.66, 17.391], [3.308, 10.114, 13.294], [5.304, 0.907, 13.627], [2.787, 6.854, 15.986], [9.582, 1.752, 19.83], [2.738, 3.396, 14.151], [1.864, 5.172, 13.885], [3.99, 3.183, 15.647], [5.042, 8.123, 16.594], [6.91, 6.967, 20.015], [8.404, 6.988, 16.177]]}, "structure_after_r2SCAN": {"cell_angstrom": [10.5, 10.5, 29.0], "elements": "O O O O O Si Si Si Si O Si Si O O O O O O O O Si Si O O Si Si O O O O Si O O Si Si O O Si O O Si Si Si Si O Si O O O O O O Si Si O O O Si O O O O O Si O O O O O Si O O Hf O Hf Hf Hf Hf O O O O O O O O O O O Hf O O O O O O O O O O O O O O Hf Hf Hf O O O O O Hf Hf Hf O O O O O Hf Hf Hf Hf Hf Hf O Hf O Hf Hf O O O O O Hf Hf O O Hf O O O O Y O O Sc O O O Sc Sc Y O O Y Sc O O O O Y", "tags": "01101001111001001110010101100011110000111111101110000111000000000011100122111121112121122122212112121221121221212121121212212222112211112122211211111111111111111111", "positions_angstrom": [[1.5, 6.109, 8.687], [1.253, 3.914, 10.976], [9.84, 9.982, 12.368], [9.453, 1.032, 5.36], [7.881, 9.328, 17.228], [4.208, 8.184, 6.365], [9.647, 2.476, 6.155], [4.566, 7.644, 15.232], [10.256, 10.078, 13.966], [3.26, 9.478, 10.29], [8.142, 4.839, 9.549], [3.072, 6.487, 8.554], [7.533, 4.379, 8.056], [7.723, 6.184, 14.219], [8.498, 3.562, 5.742], [2.8, 2.696, 7.679], [2.401, 1.785, 9.986], [9.823, 4.122, 12.898], [5.223, 6.215, 14.809], [9.347, 2.106, 7.718], [7.524, 4.675, 6.47], [10.231, 3.528, 11.46], [7.769, 8.031, 7.799], [2.947, 2.406, 12.432], [6.704, 9.218, 7.829], [0.123, 6.872, 9.035], [6.07, 2.74, 11.326], [3.265, 4.152, 5.595], [8.193, 6.123, 6.086], [9.105, 8.671, 5.559], [2.667, 3.064, 10.985], [5.491, 5.086, 12.588], [9.116, 0.393, 9.866], [6.166, 1.324, 12.076], [9.963, 10.041, 5.872], [0.976, 9.902, 5.352], [5.645, 8.907, 6.644], [2.952, 1.328, 8.544], [5.305, 0.172, 11.266], [10.219, 1.91, 11.675], [6.378, 5.335, 14.028], [2.339, 8.126, 10.633], [9.237, 0.659, 11.452], [5.539, 4.273, 11.197], [9.266, 6.084, 9.58], [2.338, 2.895, 6.123], [7.779, 1.049, 12.11], [3.341, 6.931, 10.096], [4.079, 8.502, 13.927], [3.351, 7.867, 7.718], [0.69, 3.065, 5.99], [9.98, 10.101, 7.494], [4.397, 5.188, 6.233], [4.723, 10.068, 9.868], [5.836, 9.102, 9.22], [6.701, 5.038, 10.309], [5.934, 4.643, 6.03], [2.359, 10.478, 5.967], [3.961, 5.355, 7.802], [3.424, 9.337, 5.545], [2.252, 0.192, 7.599], [2.692, 1.472, 5.373], [4.458, 0.77, 8.808], [8.807, 7.499, 6.692], [10.143, 7.243, 7.555], [4.354, 6.725, 5.618], [0.809, 8.061, 9.953], [9.052, 3.725, 10.32], [3.976, 4.043, 10.633], [9.003, 0.622, 8.275], [7.481, 0.161, 7.846], [9.191, 9.35, 14.92], [4.492, 5.58, 22.933], [5.642, 3.828, 23.358], [8.241, 9.072, 19.237], [6.167, 2.046, 18.749], [8.398, 4.109, 17.295], [1.891, 7.498, 14.088], [10.892, 3.838, 23.362], [1.65, 7.45, 19.398], [4.748, 7.863, 18.965], [0.401, 10.543, 16.916], [3.2, 3.836, 23.309], [6.994, 3.718, 19.595], [5.962, 5.58, 21.544], [1.634, 3.515, 19.743], [9.89, 7.89, 18.355], [5.961, 9.081, 21.542], [10.888, 10.837, 23.357], [5.713, 2.109, 15.493], [8.446, 10.836, 23.307], [8.488, 9.085, 21.35], [5.963, 2.083, 21.539], [7.618, 1.324, 15.138], [3.197, 10.833, 23.304], [8.694, 1.941, 17.772], [2.215, 2.227, 17.406], [3.241, 2.088, 21.35], [3.296, 0.98, 15.022], [3.239, 9.087, 21.345], [4.524, 0.722, 19.28], [5.639, 10.832, 23.354], [5.637, 7.33, 23.357], [9.664, 4.265, 18.883], [3.149, 7.163, 17.971], [1.827, 10.838, 21.832], [2.966, 2.046, 19.306], [8.49, 5.584, 21.352], [10.888, 7.334, 23.358], [7.032, 10.724, 19.568], [8.445, 7.338, 23.308], [1.87, 5.513, 17.614], [7.08, 3.832, 21.832], [1.551, 1.384, 15.77], [1.83, 3.838, 21.834], [9.921, 5.676, 16.714], [4.448, 3.246, 18.662], [8.492, 2.087, 21.351], [1.676, 11.001, 19.688], [8.449, 3.836, 23.309], [8.818, 10.878, 16.46], [4.49, 9.081, 22.93], [9.74, 9.085, 22.935], [10.706, 5.943, 18.573], [7.076, 7.332, 21.833], [9.743, 5.584, 22.936], [3.196, 7.337, 23.3], [4.495, 2.082, 22.933], [5.632, 0.805, 17.008], [4.836, 9.653, 18.064], [7.078, 10.833, 21.832], [0.711, 9.087, 21.545], [2.866, 9.281, 17.738], [10.598, 7.044, 14.654], [10.197, 1.147, 14.531], [6.549, 3.178, 16.999], [9.744, 2.087, 22.936], [0.911, 9.427, 18.659], [0.713, 2.091, 21.546], [3.241, 5.582, 21.348], [1.825, 7.336, 21.829], [9.782, 10.395, 19.306], [1.456, 3.315, 15.057], [0.711, 5.586, 21.543], [9.276, 3.612, 15.531], [6.046, 5.777, 19.02], [2.131, 8.178, 12.186], [1.335, 9.703, 14.152], [10.65, 4.977, 14.775], [4.424, 5.691, 17.596], [7.437, 5.856, 17.335], [6.742, 3.732, 14.289], [8.58, 2.703, 14.042], [3.338, 4.126, 17.173], [3.473, 10.453, 13.208], [5.453, 1.227, 13.5], [3.026, 7.293, 15.814], [10.074, 2.161, 19.551], [2.995, 3.817, 13.95], [2.052, 5.541, 13.739], [4.224, 3.552, 15.44], [5.306, 8.502, 16.341], [7.278, 7.419, 19.747], [8.569, 7.335, 15.957]]}, "run_times": ["melt and quench of 2 cells with the learned potential PET-MAD, 64 runs (164 atoms): 2,066 to 5,312 s each on 4 vCPUs (AMD EPYC, Intel Xeon).", "r²SCAN relaxation, 128 runs (164 atoms): 88 to 698 s each on 16 vCPUs (AMD EPYC, Intel Xeon).", "HSE06 single point, 4 runs (164 atoms): 453 to 908 s each on 16 vCPUs (AMD EPYC, Intel Xeon)."]}